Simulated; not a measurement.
{"formula": "BaEuI2Br2", "space_group": "P2/c", "property": "Mössbauer parameters", "of": {"nucleus": "151Eu"}, "method": {"name": "r²SCAN+rVV10", "program": "dft", "known_error": "In our tests its isomer shifts missed 26 measured ones by 1.3 mm/s on average, of a range of 14."}, "notes": ["The parameters are for atoms at rest. Velocities are for the γ ray of 21.54 keV. The coupling is eQVzz, for the ground level's tabulated quadrupole moment Q of +903 mb (Stone, IAEA, INDC(NDS)-0833, 2021).", "The isomer shift is against EuF₃, from the density at the nucleus by a straight line that is fitted to the measured shifts of 26 sites. It spreads the shifts of Eu(II) about half as widely again as they are measured. For Eu(III) it has held only in oxides and a fluoride. Beside Cl and Br, r²SCAN left that ion partly divalent, and its shift 4 mm/s too low. We haven't compared this nucleus's calculated couplings with measured ones.", "Spin–orbit coupling is left out, which can move the gradients at and beside Eu and I. In our tests it moved some heavy elements' by next to nothing, and Bi's in Bi₂Se₃ by over half.", "The gradients are those of the magnetic state, whose order, uneven filling of the orbitals or slight distortion can give a site a gradient or an asymmetry that the structure's symmetry forbids.", "The line was fitted to shifts from −13.6 to +0.8 mm/s, so one outside that range may be further off.", "The remaining notes are on the crystal's structure and ground state.", "r²SCAN can make the volume of a compound of divalent Eu 5% too small.", "r²SCAN puts europium's filled 4f states too high, so the real gap may be much wider than r²SCAN's.", "With spin–orbit coupling a gap in r²SCAN+rVV10 is usually too narrow, so it needn't be nearer the real one than the gap without.", "r²SCAN+rVV10 can choose the wrong magnetic order, or give one to a crystal that really has none."], "caution": "The crystal's structure or ground state is in some doubt; see the notes after the results.", "values": {"sites": {"Eu": {"isomer_shift_mm_per_s": -13.8, "quadrupole_coupling_mm_per_s": -7.12, "Vzz_1e21_V_per_m2": -5.67, "asymmetry": 0.22, "Vzz_axis": "at 63° to its shortest bond (to Br)"}}}, "structure": {"cell": {"a": 7.688, "b": 8.022, "c": 7.946, "beta": 97.09}, "sites": [["Ba", "2e", 0, 0.25, 0.25], ["Eu", "2f", 0.5, 0.6602, 0.25], ["I", "4g", 0.2527, 0.055, 0.5846], ["Br", "4g", 0.2481, 0.4541, 0.9914]], "relaxed_in": "r²SCAN+rVV10", "starting_structure": "a calculated one, made by putting other elements into a structure from the Materials Project or the Crystallography Open Database and relaxing it with the learned potential PET-OMat"}, "ground_state": {"method": "r²SCAN+rVV10", "program": "dft", "energy_above_hull_meV_per_atom": 94, "magnetic_order": "ferromagnetic", "kind_of_order_is_decided_in_this_method": false}, "notes_on_the_results": {"notes": ["No hyperfine field is given, since in our tests at Eu and Gd its contact part was 3 to 8 times the whole measured field.", "The remaining notes are on the crystal's structure and ground state.", "The magnetic order is undecided, since the lowest states are too close to rank with confidence.", "The gap depends on the order: in r²SCAN+rVV10 and on the same k-points, another state, with opposed spins and no net moment, has a gap that is 0.05 eV wider."]}, "run_times": {"this_property": ["r²SCAN+rVV10 single point with electric field gradients (12 atoms, 96 k-points, spin-polarised): 68 s on 16 vCPUs (Intel Xeon)."]}}